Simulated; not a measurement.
{"formula": "Pd4Cu7Au", "space_group": "P-3m1", "property": "orbital make-up of the electronic states", "method": {"name": "r²SCAN, with Löwdin's projections of the states", "program": "our DFT code", "known_error": "In our tests on 61 crystals, our DFT code and VASP agreed within 0.05 eV on a centre and 1 point on a share nine times in ten, but another choice of orbitals often changes a share by 10 to 60% of itself, and typically moves a centre by 0.1 eV, or by 0.3 for an early metal's d and 0.7 for a metal's p."}, "notes": ["Our DFT code projects the states on free atoms' orbitals, made orthogonal by Löwdin's method, and our own script averages over energy, so counts and shares are approximate.", "A shell's centre is the mean energy of the middle 80% of its filled states, over all its element's atoms, and its marks are the means around their 10% and 90% points. Its count includes its share of the bonds, so a formally empty shell has one too.", "Energies are from the Fermi level, and states are counted down to −12 eV. A shell may have gaps between its marks, so its centre is a mean and needn't be a level. Weight in a distant band can pull a mark far out, and the centre too.", "Densities of states are of both spins, and are converged to about 5%, except beside narrow peaks and in dips. Those at the Fermi level are averaged over about 0.1 eV, so beside a steep edge they take in its tail.", "These states are calculated without spin–orbit coupling, which would split Au 5d."], "caution": "Some of these results are doubtful; see the notes after them.", "values": {"filled_shells": {"Pd 4d": {"electrons_per_atom": 9.5, "centre_eV": -2.72, "lower_mark_eV": -4.8, "upper_mark_eV": -0.9}, "Cu 3d": {"electrons_per_atom": 9.8, "centre_eV": -2.44, "lower_mark_eV": -4.1, "upper_mark_eV": -1.2}, "Au 5d": {"electrons_per_atom": 9.7, "centre_eV": -4.79, "lower_mark_eV": -6.0, "upper_mark_eV": -1.9}}, "states_at_the_fermi_level_per_eV_per_atom": 0.31, "mean_states_per_eV_per_atom_in_ranges_from_the_fermi_level": {"−1.5 to 0 eV": 1.33, "−0.3 to 0 eV": 0.33, "0 to 0.3 eV": 0.31, "0 to 1.5 eV": 0.27}, "shares_at_the_fermi_level_percent": {"Pd 4d": 30, "Cu 3d": 21, "Au 5d": 2, "the rest": 47}, "states_at_the_fermi_level_per_eV_per_atom_of_its_element": {"Pd 4d": 0.28, "Cu 3d": 0.11, "Au 5d": 0.07}}, "structure": {"cell": {"a": 4.198, "c": 10.365}, "sites": [["Pd", "2d", "1/3", "2/3", 0.0769], ["Pd", "2d", "1/3", "2/3", 0.3347], ["Cu", "1a", 0, 0, 0], ["Cu", "2c", 0, 0, 0.2371], ["Cu", "2d", "1/3", "2/3", 0.5886], ["Cu", "2d", "1/3", "2/3", 0.8247], ["Au", "1b", 0, 0, 0.5]], "relaxed_in": "r²SCAN", "starting_structure": "a calculated one from the Alexandria database"}, "ground_state": {"method": "r²SCAN", "program": "our DFT code", "energy_above_hull_meV_per_atom": 43, "magnetic_order": "none"}, "notes_on_the_results": {"notes": ["Within 1.5 eV of the Fermi level the density of states, per eV and atom and averaged over about 0.1 eV, is highest (2.92) at the lower end of that range. Within 1.5 eV of the Fermi level it is lowest (0.21) at +1.30 eV.", "The rest of the states lies in shells that aren't named, such as most elements' outer s, or in no orbital, as between the atoms. At the Fermi level it is so large that the named shells are a poor description. Most metals' empty p shells aren't projected on, so their neighbours' counts and shares take in part of that weight."]}, "run_times": {"this_property": ["Our DFT code, r²SCAN single point with density of states (12 atoms, 400 k-points, 2,268-point k-mesh for the density of states): 17 s on 16 vCPUs (AMD EPYC)."]}}